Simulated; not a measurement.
{"formula": "Eu2H2BrCl", "space_group": "P4mm", "property": "orbital make-up of the electronic states", "method": {"name": "r²SCAN, with Löwdin's projections of the states", "program": "our DFT code", "known_error": "In our tests on 61 crystals, our DFT code and VASP agreed within 0.05 eV on a centre and 1 point on a share nine times in ten, but another choice of orbitals often changes a share by 10 to 60% of itself, and typically moves a centre by 0.1 eV, or by 0.3 for an early metal's d and 0.7 for a metal's p."}, "notes": ["Our DFT code projects the states on free atoms' orbitals, made orthogonal by Löwdin's method, and our own script averages over energy, so counts and shares are approximate.", "A shell's centre is the mean energy of the middle 80% of its filled states, over all its element's atoms, and its marks are the means around their 10% and 90% points. Its count includes its share of the bonds, so a formally empty shell has one too.", "Energies are from the valence-band top, and states are counted down to −12 eV, or −17 for Eu 5d, Br 4p and Cl 3p. A shell may have gaps between its marks, so its centre is a mean and needn't be a level. Weight in a distant band can pull a mark far out, and the centre too.", "The shares of the highest filled and the lowest empty state are means over any states that are degenerate with them. Those within 0.3 eV can differ, since a flatter band nearby can outweigh that state.", "The rest of the states lies in shells that aren't named, such as most elements' outer s, or in no orbital, as between the atoms. Most metals' empty p shells aren't projected on, so their neighbours' counts and shares take in part of that weight.", "The d shell of Eu is wide enough to take in part of the neighbours' states, so its weight in the filled states can be too high.", "These states are calculated without spin–orbit coupling, which would split Br 4p and Eu 4f.", "The remaining notes are on the crystal's structure and ground state.", "r²SCAN can make the volume of a compound of divalent Eu 5% too small.", "r²SCAN puts europium's filled 4f states too high, so the real gap may be much wider than r²SCAN's.", "r²SCAN can choose the wrong magnetic order, or give one to a crystal that really has none."], "values": {"filled_shells": {"Eu 5d": {"electrons_per_atom": 1.1, "centre_eV": -4.73, "lower_mark_eV": -6.5, "upper_mark_eV": -2.9}, "Eu 4f": {"electrons_per_atom": 7.0, "centre_eV": -0.11, "lower_mark_eV": -0.2, "upper_mark_eV": 0.0}, "H 1s": {"electrons_per_atom": 1.2, "centre_eV": -4.04, "lower_mark_eV": -5.8, "upper_mark_eV": -3.7}, "Br 4p": {"electrons_per_atom": 5.3, "centre_eV": -5.31, "lower_mark_eV": -6.4, "upper_mark_eV": -4.3}, "Cl 3p": {"electrons_per_atom": 5.4, "centre_eV": -5.64, "lower_mark_eV": -6.5, "upper_mark_eV": -4.5}}, "shares_within_0.3_eV_of_the_valence_band_top_percent": {"Eu 4f": 98, "Eu 5d": 1}, "shares_within_0.3_eV_of_the_conduction_band_bottom_percent": {"Eu 5d": 85, "Eu 4f": 11, "the rest": 3}, "shares_of_the_highest_filled_state_percent": {"Eu 4f": 98, "Cl 3p": 1}, "shares_of_the_lowest_empty_state_percent": {"Eu 5d": 80, "Eu 4f": 17, "the rest": 3}, "other_spins_edge_below_the_valence_band_top_eV": 3.22, "other_spins_edge_above_the_conduction_band_bottom_eV": 0.48, "top_and_bottom_have_opposite_spins": false}, "structure": {"cell": {"a": 4.062, "c": 7.192}, "sites": [["Eu", "1a", 0, 0, 0], ["Eu", "1b", 0.5, 0.5, 0.3803], ["H", "2c", 0.5, 0, 0.1949], ["Br", "1a", 0, 0, 0.5525], ["Cl", "1b", 0.5, 0.5, 0.8607]], "relaxed_in": "r²SCAN", "starting_structure": "a calculated one from the Open Quantum Materials Database"}, "ground_state": {"method": "r²SCAN", "program": "our DFT code", "energy_above_hull_meV_per_atom": 6, "magnetic_order": "ferromagnetic"}, "run_times": {"this_property": ["Our DFT code, r²SCAN single point with density of states (6 atoms, 196 k-points, 1,568-point k-mesh for the density of states, spin-polarised): 14 s on 16 vCPUs (AMD EPYC)."]}}